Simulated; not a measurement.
{"formula": "Sc2(SeO3)3", "space_group": "P6_3/m", "property": "point defect", "of": {"defect": "Mg on Sc's site"}, "method": {"name": "DD-RSH-CAM supercell at one k-point, with the atoms held where r²SCAN left them after a search in PBEsol, and corrected for its size", "program": "VASP 6.6.1, with our DFT code for the band gap and the permittivities, and pydefect 0.10.1 for the correction", "known_error": "Four deep acceptors' levels were 0.4 to 1.2 eV deeper than measured."}, "notes": ["Charges from +3 to −1 were calculated, in a supercell of 84 atoms whose images lie 11.2 Å apart. There, at one mean-value k-point, away from Γ, VASP relaxed 19 defect structures with PBEsol, and then, with r²SCAN, the best at each charge that the defect held. A relaxation stops, often at its first step in the second functional, once it is predicted to gain under 4 meV more in the first or 8 meV in the second, and that gain is counted. One that runs out of steps may have up to 50 meV left. The size correction (after Kumagai and Oba) uses a static permittivity of 7.5 to 9.1 by axis.", "Only the nearest neighbours are listed, so longer bonds may be left out.", "In our tests on nine oxides of Zn, Cd or main-group metals, DD-RSH-CAM's gap was always wider than the measured one, by 0.7 eV on average. So this gap may be too wide, and levels may lie nearer one edge or both than is given.", "The remaining notes are on the crystal's structure and ground state.", "The gap in r²SCAN is typically 20 to 30% too narrow, by our tests."], "structure": {"cell": {"a": 8.187, "c": 7.671}, "sites": [["Sc", "4f", "1/3", "2/3", 0.0449], ["Se", "6h", 0.3018, 0.0319, 0.25], ["O", "6h", 0.1275, 0.509, 0.25], ["O", "12i", 0.1678, 0.7489, 0.5783]], "relaxed_in": "r²SCAN", "starting_structure": "a measured one from the Crystallography Open Database"}, "values": {"host_band_gap_eV": 7.99, "stable_charges": [0, -1], "further_charges_may_be_stable": true, "transition_levels": [{"charges": "0/-1", "above_valence_band_eV": 2.09, "below_conduction_band_eV": 5.91}]}, "ground_state": {"method": "r²SCAN", "program": "our DFT code", "energy_above_hull_meV_per_atom": 0, "magnetic_order": "none"}, "notes_on_the_results": {"notes": ["VASP then ran DD-RSH-CAM on three of the defect's structures and on the perfect cell, with the atoms held. Those are the states that were stable in r²SCAN or might become so, and the hybrid hasn't tested any other charge. The valence-band top is the perfect cell's highest level, moved by r²SCAN's step from its k-point to the true top, and the gap of 8.0 eV is DD-RSH-CAM's by our DFT code. DD-RSH-CAM's share of exact exchange falls from 100% at short range to 31% at long range, which is the inverse of the crystal's electronic permittivity, and is half way between at 0.4 Å.", "As the Fermi level rises through the gap, the defect's charge goes from 0 to −1. (0/−1) lies 2.09 eV above the valence-band top and 5.91 eV below the conduction-band bottom. No positive state was found to be stable in the gap (but no starting structure put a second hole into the first one's distortion).", "Counting from the valence-band top, the study from r²SCAN's energies, in HSE06's gap of 5.7 eV, has (0/−1) at 1.56 eV. That puts (0/−1) 4.15 eV below HSE06's conduction-band bottom. That study's energy at a charge of 0 isn't plain r²SCAN's, whose self-interaction tends to spread a carrier. The trapped hole's energy is taken from its orbital, as calculated in the same structure without that carrier.", "At a charge of −1, it has 6 O at 2.02 to 2.19 Å, where Sc had 6 O at 2.02 to 2.19 Å. At a charge of 0, with one unpaired electron and 93% of the atoms' spin on three O and one Se, it has 6 O at 1.99 to 2.17 Å, where Sc had 6 O at 2.02 to 2.19 Å.", "With self-interaction taken out, the study in r²SCAN traps a hole 1.56 eV from the valence-band top, at a charge of 0. Methods can differ by half an eV or more on such a carrier, even on one structure."]}, "run_times": {"this_property": ["Our DFT code, r²SCAN DFPT permittivity and Born charges with their ground state (28 atoms, 3×3×3 k-mesh, further k-points of its own for the field's response): 21 s on 16 vCPUs (AMD EPYC).", "Our DFT code, RPA@r²SCAN dielectric matrix at one q-point with its ground state (28 atoms, 1 k-point, 1,858 empty bands, 150 eV screening cutoff): 36 s on 16 vCPUs (AMD EPYC).", "Our DFT code, DD-RSH-CAM single point (28 atoms, 3×3×3 k-mesh): 80 s on 16 vCPUs (Intel Xeon 6975P-C).", "Our DFT code, DD-RSH-CAM's screened stand-in single point with band energies (28 atoms, 3×3×3 k-mesh, bands at 1 k-point): 3.0 min on 16 vCPUs (Intel Xeon).", "Our DFT code, r²SCAN single point (28 atoms, 3×3×3 k-mesh): 9 s on 4 vCPUs (Intel Xeon 6975P-C).", "Our DFT code, HSE06 single point with band energies (28 atoms, 3×3×3 k-mesh, bands at 1 k-point): 2.0 min on 16 vCPUs (Intel Xeon).", "Our DFT code, r²SCAN single point with band energies (28 atoms, 4×4×4 k-mesh, bands at 4 k-points): 30 s on 4 vCPUs (Intel Xeon).", "Our DFT code, r²SCAN DFPT Γ-point phonons, permittivity and Born charges with their ground state (28 atoms, 3×3×3 k-mesh, further k-points of its own for the field's response): 78 s on 16 vCPUs (AMD EPYC).", "pydefect, finite-size charge corrections, 30 runs: 2 to 4 s each on 4 vCPUs, summing to 70 s.", "Its runs, timed or not, include those on the perfect crystal, and the semilocal search for the defect's structures."]}}